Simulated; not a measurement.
{"formula": "C14H16NiO2P2Se4", "space_group": "P-1", "property": "electric field gradients and quadrupole couplings", "method": {"name": "r²SCAN+rVV10", "program": "our DFT code", "known_error": "In our tests on 74 crystals, 83 quadrupole couplings of various elements lay typically 10% from the measured ones, and within 25% four times in five, though small ones can be far off."}, "notes": ["The gradients are for atoms at rest. Vzz is the tensor's principal value of largest size. A coupling is the size of eQVzz/h, for the isotope's tabulated quadrupole moment Q (Stone, IAEA, INDC(NDS)-0833, 2021). A site's number counts its element's sites in the structure's order.", "The gradient at Ni is less sure than the known error says. In our repeats of gradients over 0.3 × 10²¹ V/m² that passed our other checks, our DFT code's and VASP's sizes differed by over a quarter at 17 of 48 sites of Ni and 12 of 44 of Ir, against 4% of all others.", "Our tests had no ²H. Where water or a CH₃, NH₃ or NH₄ group turns, a measured coupling is an average, and can be far smaller."], "caution": "Some of these results are doubtful; see the notes after them.", "values": {"sites": {"Ni": {"Vzz_1e21_V_per_m2": -18.6, "asymmetry": 0.04, "isotope": "61Ni", "quadrupole_coupling_size_MHz": 73.0, "highest_NQR_line_MHz": 36.5}, "H1": {"Vzz_1e21_V_per_m2": 2.75, "asymmetry": 0.08, "isotope": "2H", "quadrupole_coupling_size_MHz": 0.19, "highest_NQR_line_MHz": 0.147}, "H2": {"Vzz_1e21_V_per_m2": 2.69, "asymmetry": 0.1, "isotope": "2H", "quadrupole_coupling_size_MHz": 0.186, "highest_NQR_line_MHz": 0.144}, "H3": {"Vzz_1e21_V_per_m2": 2.73, "asymmetry": 0.09, "isotope": "2H", "quadrupole_coupling_size_MHz": 0.189, "highest_NQR_line_MHz": 0.145}, "H4": {"Vzz_1e21_V_per_m2": 2.82, "asymmetry": 0.08, "isotope": "2H", "quadrupole_coupling_size_MHz": 0.195, "highest_NQR_line_MHz": 0.15}, "H5": {"Vzz_1e21_V_per_m2": 2.85, "asymmetry": 0.06, "isotope": "2H", "quadrupole_coupling_size_MHz": 0.197, "highest_NQR_line_MHz": 0.151}, "H6": {"Vzz_1e21_V_per_m2": 2.84, "asymmetry": 0.06, "isotope": "2H", "quadrupole_coupling_size_MHz": 0.196, "highest_NQR_line_MHz": 0.15}, "H7": {"Vzz_1e21_V_per_m2": 2.85, "asymmetry": 0.05, "isotope": "2H", "quadrupole_coupling_size_MHz": 0.197, "highest_NQR_line_MHz": 0.15}, "H8": {"Vzz_1e21_V_per_m2": 2.86, "asymmetry": 0.05, "isotope": "2H", "quadrupole_coupling_size_MHz": 0.198, "highest_NQR_line_MHz": 0.151}, "C1": {"Vzz_1e21_V_per_m2": 5.51, "asymmetry": 0.02}, "C2": {"Vzz_1e21_V_per_m2": 3.08, "asymmetry": 0.18}, "C3": {"Vzz_1e21_V_per_m2": -1.86, "asymmetry": 0.89}, "C4": {"Vzz_1e21_V_per_m2": 3.12, "asymmetry": 0.04}, "C5": {"Vzz_1e21_V_per_m2": 3.06, "asymmetry": 0.2}, "C6": {"Vzz_1e21_V_per_m2": 3.43, "asymmetry": 0.03}, "C7": {"Vzz_1e21_V_per_m2": 2.98, "asymmetry": 0.13}, "P": {"Vzz_1e21_V_per_m2": 4.92, "asymmetry": 0.88}, "O": {"Vzz_1e21_V_per_m2": 14.8, "asymmetry": 0.65, "Vzz_axis": "at 24° to its shortest bond (to C)", "isotope": "17O", "quadrupole_coupling_size_MHz": 9.13, "highest_NQR_line_MHz": 2.56}, "Se1": {"Vzz_1e21_V_per_m2": 37.9, "asymmetry": 0.96}, "Se2": {"Vzz_1e21_V_per_m2": 37.2, "asymmetry": 0.99}}}, "structure": {"cell": {"a": 7.114, "b": 8.032, "c": 8.937, "alpha": 70.41, "beta": 72.2, "gamma": 86.44}, "sites": [["Ni", "1a", 0, 0, 0], ["H", "2i", 0.0166, 0.2507, 0.3249], ["H", "2i", 0.072, 0.4431, 0.1446], ["H", "2i", 0.1591, 0.6766, 0.7885], ["H", "2i", 0.128, -0.0048, 0.6635], ["H", "2i", 0.2969, 0.8944, 0.423], ["H", "2i", 0.3798, 0.5204, 0.3778], ["H", "2i", 0.4561, 0.5795, 0.8623], ["H", "2i", 0.4944, 0.8931, 0.8381], ["C", "2i", 0.0455, 0.6354, 0.7479], ["C", "2i", 0.2199, 0.087, 0.5477], ["C", "2i", 0.2433, 0.263, 0.5354], ["C", "2i", 0.3139, 0.0311, 0.4136], ["C", "2i", 0.3617, 0.3837, 0.388], ["C", "2i", 0.4308, 0.1514, 0.2661], ["C", "2i", 0.4539, 0.3268, 0.2533], ["P", "2i", 0.1222, 0.3244, 0.7158], ["O", "2i", 0.1346, 0.5345, 0.6385], ["Se", "2i", 0.1734, 0.7935, 0.156], ["Se", "2i", 0.2563, 0.2131, 0.9139]], "relaxed_in": "r²SCAN+rVV10", "starting_structure": "a measured one from the Crystallography Open Database"}, "ground_state": {"method": "r²SCAN+rVV10", "program": "our DFT code", "energy_above_hull_meV_per_atom": 158, "magnetic_order": "none"}, "notes_on_the_results": {"notes": ["By Löwdin's projections, O's p orbital along the axis of Vzz holds 1.35 electrons, and the two across it 1.76 each on average. These counts move charge from anions to cations, so they compare only between sites with like neighbours, and to about 0.03 electron. In our tests such counts followed large changes of a gradient, but not always those of about 10%.", "Where the asymmetry is near 1, Vzz's sign and axis say little.", "The remaining notes are on the crystal's structure and ground state.", "In our tests on crystals of molecules, so narrow a gap in r²SCAN+rVV10 was typically 40 to 50% narrower than HSE06's."]}, "run_times": {"this_property": ["Our DFT code, r²SCAN+rVV10 single point with electric field gradients (39 atoms, 96 k-points): 23 s on 16 vCPUs (AMD EPYC).", "Our DFT code, r²SCAN+rVV10 single point (39 atoms, 96 k-points): 40 s on 16 vCPUs (AMD EPYC).", "Together these used 17 vCPU-minutes."]}}